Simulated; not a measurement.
{"material": "amorphous Al₀.₈P₀.₂O₁.₇ on GaN", "family": "amorphous insulators on GaN and silicon carbide", "design": {"channel": "GaN", "host": "Al", "guest": "P", "share": 0.2, "nitrogen": 0}, "what": "one periodic stack of amorphous Al₀.₈P₀.₂O₁.₇ and GaN(0001), with two interfaces", "formula": "Al37Ga120H18N120O87P9", "method": "Quenched from the melt with the learned potential PET-MAD, and partly relaxed in r²SCAN with the channel's inner planes held. The barriers use this stack's line-up, HSE06 edges for the channel, and dielectric-dependent PBE0 edges for the vibrating glass. The channel is two mirrored halves, whose backs are capped with hydrogen and face each other across a gap.", "check_against_measurements": {"summary": "Barriers for holes were compared with 18 photoemission values from three groups, mostly of simple oxides on GaN. A change of insulator within one group's values was 0.63 eV off, against 1.03 eV for predicting no change, but among the metal oxides alone it was hardly better than predicting no change. Barriers for electrons failed the same check (1.6 eV off, no better than no change), and oxynitrides, the interface's own dipole and the other properties are unchecked.", "properties": {"barrier for holes": {"bar": "missed, with an error in a change of 0.63 eV, where 0.5 was allowed and predicting no change gives 1.03", "least_change_taken_as_resolved": "0.65 eV"}}, "failed": {"barrier for electrons": "an error in a change of 1.63 eV, against a bar of 0.50 and 1.60 for predicting no change"}}, "known_limit": "Against 12 measured cases on GaN and SiC, ten of this method's conduction edges were within about 0.8 eV, as often high as low. MgO's was about 3 eV too low, and that of an oxide of Al and Ti 1.5 eV too high. So a change in the barrier for electrons between insulators was no better than predicting none.", "caveats": ["By our own rule, a cell is partly crystallised if its cations' strongest Bragg peak is over half a perfect crystal's. Glassy ones have 0.15 to 0.4 of it, and some lie between.", "The hybrid's gaps of these glasses can miss those of real films by about 2 eV either way. Silica's is 9.9 eV against a measured 8.9 (Afanas'ev and Stesmans, 2000), and MgO's barriers on GaN are 2.3 eV for holes and 0.1 for electrons, against a measured 1.2 and 2.8 (Supardan and colleagues, 2019)."], "against_photoemission": "This very pair wasn't compared. In the check's Al₂O₃ on GaN, the insulator's conduction edge over the channel's valence edge is 0.13 eV above the median of 3 series of measurements (whose values span 0.8 eV), and the barrier for holes is within 0.1 eV of the median of 2 series of measurements (whose values span 0.8 eV). This design may miss by another amount.", "quench_ps": 14.1, "partly_crystallised": false, "strongest_bragg_peak_of_the_cations": 0.231, "barriers_ev": {"electrons": 4.175, "holes": 0.786}, "r2scan_gap_at_one_k_point_ev": 0.511, "largest_force_left_ev_angstrom": 0.081, "structure_from_learned_potential": {"lattice_angstrom": [[9.567, 5.524, 0.0], [-9.567, 5.524, 0.0], [0.0, 0.0, 46.691]], "sites_fractional": [["Ga", 0.9981, 0.5025, 0.5971], ["Ga", 0.1634, 0.8313, 0.6004], ["Ga", 0.0056, 0.0005, 0.6006], ["Ga", 0.1673, 0.34, 0.5973], ["Ga", 0.3371, 0.6699, 0.5997], ["Ga", 0.334, 0.1679, 0.6014], ["Ga", 0.4951, 0.4968, 0.6006], ["Ga", 0.6699, 0.8412, 0.6025], ["Ga", 0.4995, 0.0012, 0.6052], ["Ga", 0.6602, 0.3353, 0.6043], ["Ga", 0.8325, 0.6655, 0.6], ["Ga", 0.834, 0.1701, 0.5985], ["N", 0.1687, 0.6667, 0.5862], ["N", 0.3308, 0.9993, 0.5887], ["N", 0.1688, 0.1719, 0.5876], ["N", 0.3348, 0.5035, 0.5852], ["N", 0.5017, 0.8383, 0.5879], ["N", 0.4957, 0.3324, 0.5868], ["N", 0.6643, 0.6674, 0.5894], ["N", 0.8412, 0.0049, 0.5868], ["N", 0.6641, 0.1694, 0.5887], ["N", 0.8278, 0.4966, 0.5867], ["N", 0.998, 0.8319, 0.5862], ["N", 0.9998, 0.3372, 0.5855], ["Ga", 0.1678, 0.6671, 0.5446], ["Ga", 0.3339, 0.9999, 0.5462], ["Ga", 0.1673, 0.1669, 0.5452], ["Ga", 0.3343, 0.5011, 0.5443], ["Ga", 0.5008, 0.8351, 0.546], ["Ga", 0.4997, 0.3331, 0.5454], ["Ga", 0.6661, 0.6671, 0.5461], ["Ga", 0.8345, 0.0002, 0.5452], ["Ga", 0.6649, 0.1671, 0.5464], ["Ga", 0.831, 0.4985, 0.5451], ["Ga", 0.9999, 0.8331, 0.5449], ["Ga", 0.9996, 0.3335, 0.544], ["N", 0.0, 0.5, 0.5316], ["N", 0.1667, 0.8333, 0.5316], ["N", 0.0, 0.0, 0.5316], ["N", 0.1667, 0.3333, 0.5316], ["N", 0.3333, 0.6667, 0.5316], ["N", 0.3333, 0.1667, 0.5316], ["N", 0.5, 0.5, 0.5316], ["N", 0.6667, 0.8333, 0.5316], ["N", 0.5, 0.0, 0.5316], ["N", 0.6667, 0.3333, 0.5316], ["N", 0.8333, 0.6667, 0.5316], ["N", 0.8333, 0.1667, 0.5316], ["Ga", 0.0, 0.5, 0.4897], ["Ga", 0.1667, 0.8333, 0.4897], ["Ga", 0.0, 0.0, 0.4897], ["Ga", 0.1667, 0.3333, 0.4897], ["Ga", 0.3333, 0.6667, 0.4897], ["Ga", 0.3333, 0.1667, 0.4897], ["Ga", 0.5, 0.5, 0.4897], ["Ga", 0.6667, 0.8333, 0.4897], ["Ga", 0.5, 0.0, 0.4897], ["Ga", 0.6667, 0.3333, 0.4897], ["Ga", 0.8333, 0.6667, 0.4897], ["Ga", 0.8333, 0.1667, 0.4897], ["N", 0.1667, 0.6667, 0.476], ["N", 0.3333, 1.0, 0.476], ["N", 0.1667, 0.1667, 0.476], ["N", 0.3333, 0.5, 0.476], ["N", 0.5, 0.8333, 0.476], ["N", 0.5, 0.3333, 0.476], ["N", 0.6667, 0.6667, 0.476], ["N", 0.8333, 1.0, 0.476], ["N", 0.6667, 0.1667, 0.476], ["N", 0.8333, 0.5, 0.476], ["N", 0.0, 0.8333, 0.476], ["N", 1.0, 0.3333, 0.476], ["Ga", 0.1667, 0.6667, 0.4341], ["Ga", 0.3333, 1.0, 0.4341], ["Ga", 0.1667, 0.1667, 0.4341], ["Ga", 0.3333, 0.5, 0.4341], ["Ga", 0.5, 0.8333, 0.4341], ["Ga", 0.5, 0.3333, 0.4341], ["Ga", 0.6667, 0.6667, 0.4341], ["Ga", 0.8333, 1.0, 0.4341], ["Ga", 0.6667, 0.1667, 0.4341], ["Ga", 0.8333, 0.5, 0.4341], ["Ga", 0.0, 0.8333, 0.4341], ["Ga", 1.0, 0.3333, 0.4341], ["N", 0.0, 0.5, 0.4203], ["N", 0.1667, 0.8333, 0.4203], ["N", 0.0, 0.0, 0.4203], ["N", 0.1667, 0.3333, 0.4203], ["N", 0.3333, 0.6667, 0.4203], ["N", 0.3333, 0.1667, 0.4203], ["N", 0.5, 0.5, 0.4203], ["N", 0.6667, 0.8333, 0.4203], ["N", 0.5, 0.0, 0.4203], ["N", 0.6667, 0.3333, 0.4203], ["N", 0.8333, 0.6667, 0.4203], ["N", 0.8333, 0.1667, 0.4203], ["Ga", 0.0, 0.5, 0.3784], ["Ga", 0.1667, 0.8333, 0.3784], ["Ga", 0.0, 0.0, 0.3784], ["Ga", 0.1667, 0.3333, 0.3784], ["Ga", 0.3333, 0.6667, 0.3784], ["Ga", 0.3333, 0.1667, 0.3784], ["Ga", 0.5, 0.5, 0.3784], ["Ga", 0.6667, 0.8333, 0.3784], ["Ga", 0.5, 0.0, 0.3784], ["Ga", 0.6667, 0.3333, 0.3784], ["Ga", 0.8333, 0.6667, 0.3784], ["Ga", 0.8333, 0.1667, 0.3784], ["N", 0.1667, 0.6667, 0.3647], ["N", 0.3333, 1.0, 0.3647], ["N", 0.1667, 0.1667, 0.3647], ["N", 0.3333, 0.5, 0.3647], ["N", 0.5, 0.8333, 0.3647], ["N", 0.5, 0.3333, 0.3647], ["N", 0.6667, 0.6667, 0.3647], ["N", 0.8333, 1.0, 0.3647], ["N", 0.6667, 0.1667, 0.3647], ["N", 0.8333, 0.5, 0.3647], ["N", 0.0, 0.8333, 0.3647], ["N", 1.0, 0.3333, 0.3647], ["H", 0.3333, 1.0, 0.3429], ["H", 0.1667, 0.1667, 0.3429], ["H", 0.3333, 0.5, 0.3429], ["H", 0.5, 0.8333, 0.3429], ["H", 0.6667, 0.6667, 0.3429], ["H", 0.6667, 0.1667, 0.3429], ["H", 0.8333, 0.5, 0.3429], ["H", 0.0, 0.8333, 0.3429], ["H", 1.0, 0.3333, 0.3429], ["Ga", 0.0068, 0.5015, 0.0016], ["Ga", 0.1669, 0.8312, 0.0001], ["Ga", 0.005, 0.9977, 0.0006], ["Ga", 0.1671, 0.3296, 0.0021], ["Ga", 0.3404, 0.6703, 0.9997], ["Ga", 0.3392, 0.17, 0.0014], ["Ga", 0.5113, 0.4962, 0.0012], ["Ga", 0.6615, 0.8192, 0.9977], ["Ga", 0.5113, 0.0042, 0.0009], ["Ga", 0.6641, 0.3417, 0.9985], ["Ga", 0.8384, 0.665, 0.0029], ["Ga", 0.835, 0.1697, 0.0014], ["N", 0.1732, 0.6679, 0.0144], ["N", 0.3382, 0.999, 0.0116], ["N", 0.1693, 0.1644, 0.0148], ["N", 0.3396, 0.4998, 0.0115], ["N", 0.5062, 0.8346, 0.0135], ["N", 0.5, 0.3273, 0.0168], ["N", 0.672, 0.6667, 0.0155], ["N", 0.8315, 0.9958, 0.0102], ["N", 0.6717, 0.1748, 0.0142], ["N", 0.8369, 0.4959, 0.0134], ["N", 0.0045, 0.8338, 0.0153], ["N", 0.0019, 0.3326, 0.0149], ["Ga", 0.1678, 0.6673, 0.0559], ["Ga", 0.334, 0.9999, 0.0551], ["Ga", 0.1672, 0.1661, 0.0562], ["Ga", 0.3348, 0.5004, 0.0551], ["Ga", 0.5012, 0.8335, 0.0555], ["Ga", 0.5005, 0.3325, 0.057], ["Ga", 0.6673, 0.6672, 0.0564], ["Ga", 0.8325, 0.9985, 0.0547], ["Ga", 0.6672, 0.1687, 0.0557], ["Ga", 0.8329, 0.4983, 0.0557], ["Ga", 0.0009, 0.8335, 0.0564], ["Ga", 1.0, 0.3333, 0.0564], ["N", 0.0, 0.5, 0.0693], ["N", 0.1667, 0.8333, 0.0693], ["N", 0.0, 0.0, 0.0693], ["N", 0.1667, 0.3333, 0.0693], ["N", 0.3333, 0.6667, 0.0693], ["N", 0.3333, 0.1667, 0.0693], ["N", 0.5, 0.5, 0.0693], ["N", 0.6667, 0.8333, 0.0693], ["N", 0.5, 0.0, 0.0693], ["N", 0.6667, 0.3333, 0.0693], ["N", 0.8333, 0.6667, 0.0693], ["N", 0.8333, 0.1667, 0.0693], ["Ga", 0.0, 0.5, 0.1112], ["Ga", 0.1667, 0.8333, 0.1112], ["Ga", 0.0, 0.0, 0.1112], ["Ga", 0.1667, 0.3333, 0.1112], ["Ga", 0.3333, 0.6667, 0.1112], ["Ga", 0.3333, 0.1667, 0.1112], ["Ga", 0.5, 0.5, 0.1112], ["Ga", 0.6667, 0.8333, 0.1112], ["Ga", 0.5, 0.0, 0.1112], ["Ga", 0.6667, 0.3333, 0.1112], ["Ga", 0.8333, 0.6667, 0.1112], ["Ga", 0.8333, 0.1667, 0.1112], ["N", 0.1667, 0.6667, 0.125], ["N", 0.3333, 1.0, 0.125], ["N", 0.1667, 0.1667, 0.125], ["N", 0.3333, 0.5, 0.125], ["N", 0.5, 0.8333, 0.125], ["N", 0.5, 0.3333, 0.125], ["N", 0.6667, 0.6667, 0.125], ["N", 0.8333, 1.0, 0.125], ["N", 0.6667, 0.1667, 0.125], ["N", 0.8333, 0.5, 0.125], ["N", 0.0, 0.8333, 0.125], ["N", 1.0, 0.3333, 0.125], ["Ga", 0.1667, 0.6667, 0.1669], ["Ga", 0.3333, 1.0, 0.1669], ["Ga", 0.1667, 0.1667, 0.1669], ["Ga", 0.3333, 0.5, 0.1669], ["Ga", 0.5, 0.8333, 0.1669], ["Ga", 0.5, 0.3333, 0.1669], ["Ga", 0.6667, 0.6667, 0.1669], ["Ga", 0.8333, 1.0, 0.1669], ["Ga", 0.6667, 0.1667, 0.1669], ["Ga", 0.8333, 0.5, 0.1669], ["Ga", 0.0, 0.8333, 0.1669], ["Ga", 1.0, 0.3333, 0.1669], ["N", 0.0, 0.5, 0.1806], ["N", 0.1667, 0.8333, 0.1806], ["N", 0.0, 0.0, 0.1806], ["N", 0.1667, 0.3333, 0.1806], ["N", 0.3333, 0.6667, 0.1806], ["N", 0.3333, 0.1667, 0.1806], ["N", 0.5, 0.5, 0.1806], ["N", 0.6667, 0.8333, 0.1806], ["N", 0.5, 0.0, 0.1806], ["N", 0.6667, 0.3333, 0.1806], ["N", 0.8333, 0.6667, 0.1806], ["N", 0.8333, 0.1667, 0.1806], ["Ga", 0.0, 0.5, 0.2225], ["Ga", 0.1667, 0.8333, 0.2225], ["Ga", 0.0, 0.0, 0.2225], ["Ga", 0.1667, 0.3333, 0.2225], ["Ga", 0.3333, 0.6667, 0.2225], ["Ga", 0.3333, 0.1667, 0.2225], ["Ga", 0.5, 0.5, 0.2225], ["Ga", 0.6667, 0.8333, 0.2225], ["Ga", 0.5, 0.0, 0.2225], ["Ga", 0.6667, 0.3333, 0.2225], ["Ga", 0.8333, 0.6667, 0.2225], ["Ga", 0.8333, 0.1667, 0.2225], ["N", 0.1667, 0.6667, 0.2362], ["N", 0.3333, 1.0, 0.2362], ["N", 0.1667, 0.1667, 0.2362], ["N", 0.3333, 0.5, 0.2362], ["N", 0.5, 0.8333, 0.2362], ["N", 0.5, 0.3333, 0.2362], ["N", 0.6667, 0.6667, 0.2362], ["N", 0.8333, 1.0, 0.2362], ["N", 0.6667, 0.1667, 0.2362], ["N", 0.8333, 0.5, 0.2362], ["N", 0.0, 0.8333, 0.2362], ["N", 1.0, 0.3333, 0.2362], ["H", 0.3333, 1.0, 0.2581], ["H", 0.1667, 0.1667, 0.2581], ["H", 0.3333, 0.5, 0.2581], ["H", 0.5, 0.8333, 0.2581], ["H", 0.6667, 0.6667, 0.2581], ["H", 0.6667, 0.1667, 0.2581], ["H", 0.8333, 0.5, 0.2581], ["H", 0.0, 0.8333, 0.2581], ["H", 1.0, 0.3333, 0.2581], ["O", 0.9221, 0.9941, 0.8214], ["Al", 0.2694, 0.9431, 0.7153], ["O", 0.3426, 0.7078, 0.9603], ["O", 0.633, 0.3209, 0.7426], ["O", 0.7013, 0.6895, 0.8198], ["O", 0.3515, 0.2208, 0.9626], ["O", 0.5349, 0.184, 0.8573], ["Al", 0.0212, 0.3459, 0.945], ["Al", 0.4375, 0.7716, 0.7286], ["O", 0.3007, 0.4859, 0.6823], ["Al", 0.4644, 0.4962, 0.893], ["Al", 0.9006, 0.0571, 0.8557], ["P", 0.4863, 0.8349, 0.837], ["O", 0.9869, 0.505, 0.6401], ["O", 0.6397, 0.2733, 0.9566], ["Al", 0.3414, 0.436, 0.7184], ["Al", 0.6936, 0.6398, 0.945], ["Al", 0.673, 0.0044, 0.8865], ["O", 0.1156, 0.2388, 0.8424], ["O", 0.2064, 0.9849, 0.6815], ["Al", 0.1677, 0.6478, 0.8365], ["O", 0.0983, 0.7223, 0.8609], ["Al", 0.6778, 0.7277, 0.856], ["O", 0.8909, 0.0348, 0.6841], ["O", 0.3512, 0.6433, 0.6391], ["O", 0.9967, 0.6539, 0.6822], ["Al", 0.5773, 0.2102, 0.82], ["O", 0.4936, 0.0094, 0.6431], ["O", 0.0511, 0.5043, 0.9625], ["O", 0.4883, 0.0584, 0.7978], ["P", 0.318, 0.5004, 0.651], ["O", 0.7564, 0.892, 0.8736], ["O", 0.984, 0.778, 0.8134], ["P", 0.4158, 0.1373, 0.8793], ["O", 0.0727, 0.0004, 0.755], ["O", 0.6819, 0.0584, 0.6864], ["Al", 0.1852, 0.8235, 0.8913], ["O", 0.754, 0.2729, 0.8086], ["Al", 0.4938, 0.3041, 0.6659], ["O", 0.1131, 0.2757, 0.9642], ["O", 0.8627, 0.3445, 0.7539], ["O", 0.474, 0.2281, 0.9068], ["Al", 0.8628, 0.8238, 0.8049], ["Al", 0.1765, 0.6714, 0.9469], ["O", 0.8873, 0.0333, 0.7355], ["P", 0.1868, 0.0753, 0.6598], ["Al", 0.9359, 0.6845, 0.8445], ["O", 0.854, 0.6776, 0.9642], ["O", 0.6092, 0.8293, 0.7211], ["O", 0.4026, 0.3501, 0.7524], ["Al", 0.2548, 0.4202, 0.8418], ["O", 0.0614, 0.8514, 0.9094], ["O", 0.8705, 0.2022, 0.6377], ["P", 0.998, 0.6529, 0.6505], ["O", 0.3711, 0.4606, 0.8143], ["O", 0.0157, 0.0397, 0.8797], ["O", 0.6871, 0.1536, 0.9148], ["O", 0.7954, 0.5022, 0.7779], ["Al", 0.4788, 0.2661, 0.7234], ["Al", 0.0654, 0.1574, 0.8072], ["O", 0.5701, 0.4947, 0.9214], ["O", 0.3035, 0.1552, 0.8643], ["Al", 0.9985, 0.3573, 0.6555], ["O", 0.6256, 0.3658, 0.6405], ["O", 0.7912, 0.5102, 0.8369], ["O", 0.1766, 0.2628, 0.7256], ["O", 0.4002, 0.5992, 0.9108], ["Al", 0.909, 0.8681, 0.8927], ["O", 0.8237, 0.7971, 0.9258], ["O", 0.1363, 0.7657, 0.638], ["O", 0.8725, 0.6577, 0.6384], ["Al", 0.1809, 0.1981, 0.8785], ["P", 0.785, 0.4259, 0.7496], ["O", 0.598, 0.7225, 0.9615], ["O", 0.0861, 0.4039, 0.9124], ["O", 0.132, 0.793, 0.961], ["Al", 0.8617, 0.4597, 0.8085], ["O", 0.1555, 0.1814, 0.6726], ["Al", 0.9756, 0.7042, 0.7173], ["O", 0.0019, 0.3193, 0.6899], ["Al", 0.5122, 0.3277, 0.9399], ["Al", 0.9896, 0.8249, 0.9443], ["O", 0.2081, 0.6912, 0.9099], ["Al", 0.3906, 0.3502, 0.791], ["Al", 0.5143, 0.0321, 0.6798], ["O", 0.705, 0.8923, 0.6389], ["O", 0.2239, 0.1945, 0.7898], ["P", 0.5382, 0.968, 0.7823], ["O", 0.5806, 0.8871, 0.9142], ["O", 0.3296, 0.1047, 0.7343], ["O", 0.9805, 0.225, 0.7891], ["O", 0.2097, 0.5407, 0.8574], ["O", 0.0355, 0.5395, 0.8149], ["O", 0.6808, 0.0584, 0.7686], ["O", 0.1654, 0.3923, 0.6371], ["Al", 0.4872, 0.7462, 0.9346], ["O", 0.0542, 0.9961, 0.9621], ["O", 0.5784, 0.542, 0.864], ["Al", 0.748, 0.9763, 0.71], ["O", 0.4015, 0.9012, 0.7054], ["O", 0.8199, 0.1414, 0.8693], ["O", 0.5082, 0.1852, 0.69], ["O", 0.5317, 0.3441, 0.8109], ["O", 0.8257, 0.8354, 0.7693], ["O", 0.0812, 0.9881, 0.6364], ["Al", 0.1784, 0.1675, 0.9486], ["Al", 0.0401, 0.1904, 0.6994], ["O", 0.9031, 0.8175, 0.7204], ["O", 0.6015, 0.469, 0.9702], ["P", 0.6806, 0.1604, 0.9461], ["O", 0.3614, 0.5914, 0.7325], ["O", 0.3335, 0.1713, 0.6433], ["O", 0.4232, 0.458, 0.6391], ["O", 0.57, 0.8879, 0.8075], ["O", 0.5096, 0.7204, 0.8484], ["O", 0.8465, 0.7333, 0.8681], ["O", 0.4547, 0.3756, 0.6978], ["O", 0.8375, 0.2195, 0.9594], ["O", 0.1391, 0.7965, 0.7303], ["O", 0.3473, 0.9816, 0.8884], ["P", 0.9224, 0.9186, 0.7449], ["Al", 0.2269, 0.5379, 0.8952], ["O", 0.3019, 0.3925, 0.8768], ["Al", 0.7818, 0.0443, 0.658], ["O", 0.2112, 0.2085, 0.9148], ["Al", 0.8294, 0.2162, 0.7801], ["Al", 0.2241, 0.1697, 0.7509], ["O", 0.3355, 0.786, 0.8291], ["O", 0.4335, 0.8615, 0.7622], ["Al", 0.6302, 0.5076, 0.8298], ["O", 0.5457, 0.9557, 0.8576], ["O", 0.8493, 0.534, 0.7262], ["O", 0.5861, 0.0268, 0.9633]]}, "structure_after_r2scan": {"lattice_angstrom": [[9.567, 5.524, 0.0], [-9.567, 5.524, 0.0], [0.0, 0.0, 46.691]], "sites_fractional": [["Ga", 0.997, 0.5014, 0.5979], ["Ga", 0.1625, 0.8304, 0.6007], ["Ga", 0.0051, 0.9997, 0.6006], ["Ga", 0.1659, 0.339, 0.5976], ["Ga", 0.3357, 0.6689, 0.5998], ["Ga", 0.3326, 0.167, 0.602], ["Ga", 0.4936, 0.4958, 0.601], ["Ga", 0.6681, 0.8408, 0.6019], ["Ga", 0.4979, 0.9995, 0.6055], ["Ga", 0.658, 0.3338, 0.6045], ["Ga", 0.8317, 0.6645, 0.6002], ["Ga", 0.8329, 0.169, 0.5985], ["N", 0.1672, 0.6656, 0.5864], ["N", 0.3292, 0.9988, 0.5888], ["N", 0.1681, 0.1714, 0.5877], ["N", 0.3335, 0.5025, 0.5853], ["N", 0.4991, 0.8369, 0.5875], ["N", 0.4939, 0.3316, 0.5869], ["N", 0.6634, 0.6665, 0.5895], ["N", 0.8412, 0.0045, 0.5867], ["N", 0.6627, 0.1682, 0.5888], ["N", 0.827, 0.4955, 0.5869], ["N", 0.9973, 0.8311, 0.5863], ["N", 0.999, 0.3369, 0.5856], ["Ga", 0.1675, 0.6669, 0.5449], ["Ga", 0.3336, 1.0, 0.5465], ["Ga", 0.1674, 0.1669, 0.5455], ["Ga", 0.3342, 0.501, 0.5445], ["Ga", 0.5001, 0.835, 0.546], ["Ga", 0.4994, 0.3329, 0.5457], ["Ga", 0.6659, 0.6669, 0.5463], ["Ga", 0.8347, 0.0003, 0.5453], ["Ga", 0.6645, 0.1669, 0.5466], ["Ga", 0.8311, 0.4984, 0.5454], ["Ga", 0.9998, 0.833, 0.545], ["Ga", 0.9996, 0.3337, 0.5442], ["N", 0.0, 0.5, 0.5316], ["N", 0.1667, 0.8333, 0.5316], ["N", 0.0, 0.0, 0.5316], ["N", 0.1667, 0.3333, 0.5316], ["N", 0.3333, 0.6667, 0.5316], ["N", 0.3333, 0.1667, 0.5316], ["N", 0.5, 0.5, 0.5316], ["N", 0.6667, 0.8333, 0.5316], ["N", 0.5, 0.0, 0.5316], ["N", 0.6667, 0.3333, 0.5316], ["N", 0.8333, 0.6667, 0.5316], ["N", 0.8333, 0.1667, 0.5316], ["Ga", 0.0, 0.5, 0.4897], ["Ga", 0.1667, 0.8333, 0.4897], ["Ga", 0.0, 0.0, 0.4897], ["Ga", 0.1667, 0.3333, 0.4897], ["Ga", 0.3333, 0.6667, 0.4897], ["Ga", 0.3333, 0.1667, 0.4897], ["Ga", 0.5, 0.5, 0.4897], ["Ga", 0.6667, 0.8333, 0.4897], ["Ga", 0.5, 0.0, 0.4897], ["Ga", 0.6667, 0.3333, 0.4897], ["Ga", 0.8333, 0.6667, 0.4897], ["Ga", 0.8333, 0.1667, 0.4897], ["N", 0.1667, 0.6667, 0.476], ["N", 0.3333, 1.0, 0.476], ["N", 0.1667, 0.1667, 0.476], ["N", 0.3333, 0.5, 0.476], ["N", 0.5, 0.8333, 0.476], ["N", 0.5, 0.3333, 0.476], ["N", 0.6667, 0.6667, 0.476], ["N", 0.8333, 1.0, 0.476], ["N", 0.6667, 0.1667, 0.476], ["N", 0.8333, 0.5, 0.476], ["N", 0.0, 0.8333, 0.476], ["N", 1.0, 0.3333, 0.476], ["Ga", 0.1667, 0.6667, 0.4341], ["Ga", 0.3333, 1.0, 0.4341], ["Ga", 0.1667, 0.1667, 0.4341], ["Ga", 0.3333, 0.5, 0.4341], ["Ga", 0.5, 0.8333, 0.4341], ["Ga", 0.5, 0.3333, 0.4341], ["Ga", 0.6667, 0.6667, 0.4341], ["Ga", 0.8333, 1.0, 0.4341], ["Ga", 0.6667, 0.1667, 0.4341], ["Ga", 0.8333, 0.5, 0.4341], ["Ga", 0.0, 0.8333, 0.4341], ["Ga", 1.0, 0.3333, 0.4341], ["N", 0.0, 0.5, 0.4203], ["N", 0.1667, 0.8333, 0.4203], ["N", 0.0, 0.0, 0.4203], ["N", 0.1667, 0.3333, 0.4203], ["N", 0.3333, 0.6667, 0.4203], ["N", 0.3333, 0.1667, 0.4203], ["N", 0.5, 0.5, 0.4203], ["N", 0.6667, 0.8333, 0.4203], ["N", 0.5, 0.0, 0.4203], ["N", 0.6667, 0.3333, 0.4203], ["N", 0.8333, 0.6667, 0.4203], ["N", 0.8333, 0.1667, 0.4203], ["Ga", 0.0, 0.5, 0.3784], ["Ga", 0.1667, 0.8333, 0.3784], ["Ga", 0.0, 0.0, 0.3784], ["Ga", 0.1667, 0.3333, 0.3784], ["Ga", 0.3333, 0.6667, 0.3784], ["Ga", 0.3333, 0.1667, 0.3784], ["Ga", 0.5, 0.5, 0.3784], ["Ga", 0.6667, 0.8333, 0.3784], ["Ga", 0.5, 0.0, 0.3784], ["Ga", 0.6667, 0.3333, 0.3784], ["Ga", 0.8333, 0.6667, 0.3784], ["Ga", 0.8333, 0.1667, 0.3784], ["N", 0.1667, 0.6667, 0.3647], ["N", 0.3333, 1.0, 0.3647], ["N", 0.1667, 0.1667, 0.3647], ["N", 0.3333, 0.5, 0.3647], ["N", 0.5, 0.8333, 0.3647], ["N", 0.5, 0.3333, 0.3647], ["N", 0.6667, 0.6667, 0.3647], ["N", 0.8333, 1.0, 0.3647], ["N", 0.6667, 0.1667, 0.3647], ["N", 0.8333, 0.5, 0.3647], ["N", 0.0, 0.8333, 0.3647], ["N", 1.0, 0.3333, 0.3647], ["H", 0.3333, 1.0, 0.3429], ["H", 0.1667, 0.1667, 0.3429], ["H", 0.3333, 0.5, 0.3429], ["H", 0.5, 0.8333, 0.3429], ["H", 0.6667, 0.6667, 0.3429], ["H", 0.6667, 0.1667, 0.3429], ["H", 0.8333, 0.5, 0.3429], ["H", 0.0, 0.8333, 0.3429], ["H", 1.0, 0.3333, 0.3429], ["Ga", 0.0047, 0.5019, 0.0012], ["Ga", 0.1642, 0.8309, 0.9995], ["Ga", 0.0032, 0.9979, 0.0002], ["Ga", 0.1645, 0.3297, 0.0016], ["Ga", 0.3377, 0.671, 0.999], ["Ga", 0.3374, 0.171, 0.0006], ["Ga", 0.5088, 0.4969, 0.0008], ["Ga", 0.6586, 0.8195, 0.9973], ["Ga", 0.5087, 0.0043, 0.0007], ["Ga", 0.6625, 0.3392, 0.9985], ["Ga", 0.8353, 0.6653, 0.0023], ["Ga", 0.8333, 0.1701, 0.0008], ["N", 0.1711, 0.6684, 0.0142], ["N", 0.3357, 0.9994, 0.0114], ["N", 0.1676, 0.1648, 0.0146], ["N", 0.3372, 0.5003, 0.0113], ["N", 0.5036, 0.835, 0.0134], ["N", 0.4994, 0.328, 0.0163], ["N", 0.6695, 0.667, 0.0154], ["N", 0.83, 0.9965, 0.0101], ["N", 0.6702, 0.1741, 0.0143], ["N", 0.8346, 0.4963, 0.0132], ["N", 0.0026, 0.8339, 0.015], ["N", 0.9999, 0.333, 0.0148], ["Ga", 0.1676, 0.6674, 0.0557], ["Ga", 0.3335, 0.9999, 0.0548], ["Ga", 0.1671, 0.1662, 0.056], ["Ga", 0.3345, 0.5006, 0.0548], ["Ga", 0.5009, 0.8334, 0.0552], ["Ga", 0.5004, 0.3325, 0.0566], ["Ga", 0.6671, 0.6673, 0.0561], ["Ga", 0.8322, 0.9986, 0.0544], ["Ga", 0.6672, 0.1686, 0.0556], ["Ga", 0.8327, 0.4985, 0.0554], ["Ga", 0.0007, 0.8335, 0.0561], ["Ga", 0.9997, 0.3334, 0.0562], ["N", 0.0, 0.5, 0.0693], ["N", 0.1667, 0.8333, 0.0693], ["N", 0.0, 0.0, 0.0693], ["N", 0.1667, 0.3333, 0.0693], ["N", 0.3333, 0.6667, 0.0693], ["N", 0.3333, 0.1667, 0.0693], ["N", 0.5, 0.5, 0.0693], ["N", 0.6667, 0.8333, 0.0693], ["N", 0.5, 0.0, 0.0693], ["N", 0.6667, 0.3333, 0.0693], ["N", 0.8333, 0.6667, 0.0693], ["N", 0.8333, 0.1667, 0.0693], ["Ga", 0.0, 0.5, 0.1112], ["Ga", 0.1667, 0.8333, 0.1112], ["Ga", 0.0, 0.0, 0.1112], ["Ga", 0.1667, 0.3333, 0.1112], ["Ga", 0.3333, 0.6667, 0.1112], ["Ga", 0.3333, 0.1667, 0.1112], ["Ga", 0.5, 0.5, 0.1112], ["Ga", 0.6667, 0.8333, 0.1112], ["Ga", 0.5, 0.0, 0.1112], ["Ga", 0.6667, 0.3333, 0.1112], ["Ga", 0.8333, 0.6667, 0.1112], ["Ga", 0.8333, 0.1667, 0.1112], ["N", 0.1667, 0.6667, 0.125], ["N", 0.3333, 1.0, 0.125], ["N", 0.1667, 0.1667, 0.125], ["N", 0.3333, 0.5, 0.125], ["N", 0.5, 0.8333, 0.125], ["N", 0.5, 0.3333, 0.125], ["N", 0.6667, 0.6667, 0.125], ["N", 0.8333, 1.0, 0.125], ["N", 0.6667, 0.1667, 0.125], ["N", 0.8333, 0.5, 0.125], ["N", 0.0, 0.8333, 0.125], ["N", 1.0, 0.3333, 0.125], ["Ga", 0.1667, 0.6667, 0.1669], ["Ga", 0.3333, 1.0, 0.1669], ["Ga", 0.1667, 0.1667, 0.1669], ["Ga", 0.3333, 0.5, 0.1669], ["Ga", 0.5, 0.8333, 0.1669], ["Ga", 0.5, 0.3333, 0.1669], ["Ga", 0.6667, 0.6667, 0.1669], ["Ga", 0.8333, 1.0, 0.1669], ["Ga", 0.6667, 0.1667, 0.1669], ["Ga", 0.8333, 0.5, 0.1669], ["Ga", 0.0, 0.8333, 0.1669], ["Ga", 1.0, 0.3333, 0.1669], ["N", 0.0, 0.5, 0.1806], ["N", 0.1667, 0.8333, 0.1806], ["N", 0.0, 0.0, 0.1806], ["N", 0.1667, 0.3333, 0.1806], ["N", 0.3333, 0.6667, 0.1806], ["N", 0.3333, 0.1667, 0.1806], ["N", 0.5, 0.5, 0.1806], ["N", 0.6667, 0.8333, 0.1806], ["N", 0.5, 0.0, 0.1806], ["N", 0.6667, 0.3333, 0.1806], ["N", 0.8333, 0.6667, 0.1806], ["N", 0.8333, 0.1667, 0.1806], ["Ga", 0.0, 0.5, 0.2225], ["Ga", 0.1667, 0.8333, 0.2225], ["Ga", 0.0, 0.0, 0.2225], ["Ga", 0.1667, 0.3333, 0.2225], ["Ga", 0.3333, 0.6667, 0.2225], ["Ga", 0.3333, 0.1667, 0.2225], ["Ga", 0.5, 0.5, 0.2225], ["Ga", 0.6667, 0.8333, 0.2225], ["Ga", 0.5, 0.0, 0.2225], ["Ga", 0.6667, 0.3333, 0.2225], ["Ga", 0.8333, 0.6667, 0.2225], ["Ga", 0.8333, 0.1667, 0.2225], ["N", 0.1667, 0.6667, 0.2362], ["N", 0.3333, 1.0, 0.2362], ["N", 0.1667, 0.1667, 0.2362], ["N", 0.3333, 0.5, 0.2362], ["N", 0.5, 0.8333, 0.2362], ["N", 0.5, 0.3333, 0.2362], ["N", 0.6667, 0.6667, 0.2362], ["N", 0.8333, 1.0, 0.2362], ["N", 0.6667, 0.1667, 0.2362], ["N", 0.8333, 0.5, 0.2362], ["N", 0.0, 0.8333, 0.2362], ["N", 1.0, 0.3333, 0.2362], ["H", 0.3333, 1.0, 0.2581], ["H", 0.1667, 0.1667, 0.2581], ["H", 0.3333, 0.5, 0.2581], ["H", 0.5, 0.8333, 0.2581], ["H", 0.6667, 0.6667, 0.2581], ["H", 0.6667, 0.1667, 0.2581], ["H", 0.8333, 0.5, 0.2581], ["H", 0.0, 0.8333, 0.2581], ["H", 1.0, 0.3333, 0.2581], ["O", 0.9147, 0.9983, 0.8212], ["Al", 0.2634, 0.94, 0.716], ["O", 0.3376, 0.7091, 0.9598], ["O", 0.6265, 0.3199, 0.7427], ["O", 0.6943, 0.6921, 0.8188], ["O", 0.3465, 0.2214, 0.9621], ["O", 0.5303, 0.1877, 0.8571], ["Al", 0.017, 0.3468, 0.9444], ["Al", 0.4338, 0.7707, 0.7293], ["O", 0.2963, 0.4852, 0.6825], ["Al", 0.4597, 0.5011, 0.8919], ["Al", 0.8962, 0.0622, 0.8557], ["P", 0.4812, 0.8382, 0.8368], ["O", 0.9861, 0.5042, 0.6407], ["O", 0.6368, 0.2776, 0.957], ["Al", 0.3349, 0.4344, 0.7193], ["Al", 0.6872, 0.6415, 0.9443], ["Al", 0.668, 0.0064, 0.8859], ["O", 0.1069, 0.2407, 0.8425], ["O", 0.202, 0.9807, 0.6814], ["Al", 0.1631, 0.6525, 0.8352], ["O", 0.0946, 0.7287, 0.8595], ["Al", 0.6719, 0.7315, 0.8551], ["O", 0.882, 0.028, 0.6826], ["O", 0.3469, 0.6418, 0.6391], ["O", 0.9939, 0.6538, 0.6826], ["Al", 0.5736, 0.2147, 0.8198], ["O", 0.4833, 0.0081, 0.643], ["O", 0.0471, 0.5049, 0.9623], ["O", 0.4857, 0.0624, 0.7978], ["P", 0.3151, 0.4998, 0.6513], ["O", 0.7501, 0.8944, 0.8732], ["O", 0.9762, 0.7841, 0.8121], ["P", 0.4108, 0.1419, 0.8789], ["O", 0.0651, 0.0018, 0.7554], ["O", 0.6754, 0.0577, 0.686], ["Al", 0.1796, 0.8258, 0.8903], ["O", 0.7505, 0.2777, 0.8083], ["Al", 0.4885, 0.302, 0.6664], ["O", 0.1086, 0.2765, 0.9639], ["O", 0.8589, 0.3507, 0.754], ["O", 0.469, 0.2306, 0.9066], ["Al", 0.8545, 0.8297, 0.8042], ["Al", 0.1712, 0.6715, 0.9458], ["O", 0.8879, 0.041, 0.7334], ["P", 0.1811, 0.0726, 0.6604], ["Al", 0.9327, 0.6919, 0.8432], ["O", 0.848, 0.6798, 0.9638], ["O", 0.6047, 0.8289, 0.721], ["O", 0.3959, 0.3489, 0.7527], ["Al", 0.2448, 0.4229, 0.8412], ["O", 0.0552, 0.8514, 0.9088], ["O", 0.8687, 0.2042, 0.6375], ["P", 0.9958, 0.652, 0.651], ["O", 0.358, 0.4605, 0.8135], ["O", 0.0109, 0.0421, 0.8795], ["O", 0.6818, 0.1596, 0.9148], ["O", 0.7874, 0.5057, 0.7777], ["Al", 0.4719, 0.2643, 0.7236], ["Al", 0.0593, 0.1596, 0.807], ["O", 0.5652, 0.4983, 0.9202], ["O", 0.3013, 0.1644, 0.8639], ["Al", 0.9974, 0.3554, 0.6562], ["O", 0.6184, 0.3616, 0.6404], ["O", 0.7897, 0.5162, 0.8361], ["O", 0.171, 0.2613, 0.7259], ["O", 0.3965, 0.6046, 0.9101], ["Al", 0.9019, 0.8702, 0.892], ["O", 0.818, 0.7975, 0.9251], ["O", 0.1334, 0.7645, 0.6382], ["O", 0.8701, 0.6552, 0.6385], ["Al", 0.1751, 0.2021, 0.878], ["P", 0.7773, 0.4282, 0.7496], ["O", 0.5944, 0.7268, 0.9611], ["O", 0.0822, 0.4089, 0.9122], ["O", 0.1259, 0.7918, 0.9606], ["Al", 0.859, 0.4648, 0.8077], ["O", 0.1475, 0.1757, 0.6738], ["Al", 0.9687, 0.7053, 0.7176], ["O", 0.9934, 0.3114, 0.6903], ["Al", 0.5068, 0.3321, 0.9391], ["Al", 0.9839, 0.8252, 0.9435], ["O", 0.2034, 0.6945, 0.9091], ["Al", 0.3832, 0.3512, 0.7912], ["Al", 0.5064, 0.029, 0.68], ["O", 0.6922, 0.8979, 0.6377], ["O", 0.2179, 0.1935, 0.7902], ["P", 0.5361, 0.9722, 0.7824], ["O", 0.5786, 0.8929, 0.9144], ["O", 0.3222, 0.1027, 0.7343], ["O", 0.9758, 0.2259, 0.7881], ["O", 0.2018, 0.5449, 0.8566], ["O", 0.0336, 0.5466, 0.8129], ["O", 0.6779, 0.0631, 0.7684], ["O", 0.1625, 0.3902, 0.6373], ["Al", 0.4832, 0.7503, 0.9341], ["O", 0.0496, 0.9966, 0.9616], ["O", 0.5733, 0.545, 0.8631], ["Al", 0.7415, 0.9733, 0.7089], ["O", 0.3948, 0.8982, 0.7056], ["O", 0.8146, 0.145, 0.8694], ["O", 0.5018, 0.1826, 0.6902], ["O", 0.5268, 0.3481, 0.8108], ["O", 0.8154, 0.8461, 0.7688], ["O", 0.0762, 0.9865, 0.6366], ["Al", 0.1738, 0.1682, 0.948], ["Al", 0.0293, 0.1818, 0.7006], ["O", 0.897, 0.8198, 0.7206], ["O", 0.5931, 0.473, 0.969], ["P", 0.6756, 0.1635, 0.946], ["O", 0.356, 0.5909, 0.7326], ["O", 0.327, 0.1714, 0.6437], ["O", 0.4213, 0.459, 0.6392], ["O", 0.5689, 0.8933, 0.8077], ["O", 0.5031, 0.7224, 0.8479], ["O", 0.8417, 0.7378, 0.8669], ["O", 0.4477, 0.3732, 0.698], ["O", 0.833, 0.2197, 0.9593], ["O", 0.1311, 0.7952, 0.731], ["O", 0.3396, 0.9856, 0.8876], ["P", 0.9166, 0.9229, 0.7446], ["Al", 0.2224, 0.5397, 0.8942], ["O", 0.2942, 0.3988, 0.8765], ["Al", 0.7755, 0.046, 0.6576], ["O", 0.2055, 0.2134, 0.9144], ["Al", 0.8258, 0.2208, 0.7798], ["Al", 0.219, 0.1695, 0.7513], ["O", 0.3316, 0.79, 0.828], ["O", 0.4312, 0.8646, 0.7624], ["Al", 0.6287, 0.5118, 0.8293], ["O", 0.5383, 0.9576, 0.8577], ["O", 0.8384, 0.5356, 0.7258], ["O", 0.5789, 0.0298, 0.963]]}, "definitions": "The barrier for holes is the channel's valence edge less the insulator's, and that for electrons is the insulator's conduction edge less the channel's. By our own rule, the glass's valence edge passes over one filled level for every 20 anions, which in oxides usually puts it 0.2 to 0.7 eV under the highest, and with nitrogen can put it further. Its conduction edge passes over up to as many empty levels that are spread over fewer than ten atoms.", "run_times": ["r²SCAN and HSE06 on the channel's crystal (4 atoms): 11 s on 16 vCPUs (Intel Xeon).", "melt, quench and vibrations of the glass with PET-MAD, 6 runs (119 atoms): 1,137 to 1,260 s each on 4 vCPUs (Intel Xeon).", "r²SCAN relaxation of the glass in the DFT code, 6 runs (119 atoms): 108 to 383 s each on 16 vCPUs (AMD EPYC, Intel Xeon).", "levels of the glass in the DFT code, once with HSE06 and twice with dielectric-dependent PBE0, 6 runs (119 atoms): 293 to 445 s each on 16 vCPUs (AMD EPYC).", "melt and quench of the insulator on the channel with PET-MAD, 10 runs (301 atoms): 725 to 1,901 s each on 16 vCPUs (AMD EPYC, Intel Xeon).", "r²SCAN relaxation of the stack in the DFT code, 10 runs (391 atoms): 341 to 1,658 s each on 16 vCPUs (AMD EPYC, Intel Xeon)."]}